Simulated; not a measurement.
{"material": "amorphous SiO₂/largely crystalline HfO₂ with an oxide layer of 50% B and 50% Sr", "family": "dipole layers between amorphous silica and largely crystalline hafnia", "design": {"dopant": "B", "codopant": "Sr", "share": 50}, "added_cations_1e14_per_cm2": {"B": 3.63, "Sr": 3.63}, "method": "Learned potentials made this structure. NEP89 quenched the two films, and PET-MAD relaxed them, and then, with every mass set to 25 u, melted the middle of the stack at 5000 K, held it at 3200 K for 4.5 ps, cooled it to 1400 K in 9 ps and then to 100 K, and relaxed it. r²SCAN at 500 eV (PAW, Γ point, dipole correction) then relaxed it for up to 12 steps, towards 0.12 eV/Å. Atoms tagged 0 stayed where the potentials put them, and those tagged 2 moved as one body. The undoped stacks' and crystalline oxides' values were calculated beforehand in the DFT code, with the same PAW files. A threshold shift is the vacuum step of a blank, which is the same stack with a layer of HfO₂, less this stack's.", "check_against_measurements": "This method missed its check: for six elements, differences between mean shifts were 0.32 V off, where 0.25 was allowed and predicting no change gives 0.44. That supports a large change's direction, and not its size. The other quantities are unchecked. No measured shift was compared for B. Measured with Sr alone, in other stacks: the most negative of five caps of unknown dose (Kirsch et al., Applied Physics Letters, 2008), whose shifts were 0.25 to 0.6 V in size (Sivasubramani et al., VLSI Symposium 2007).", "limits": "There is no silicon channel, gate metal or fixed charge, and the layer was put at the interface by hand. The potentials have no explicit long-range electrostatics. PET-MAD's energies favour large dipoles more than r²SCAN's do, so it probably exaggerates differences between layers. The slab's free faces can set its gap. The melt's height is fixed by an assumed volume for each oxide, which the added thickness mostly repeats.", "note": "This is one small glass. Its step scatters from glass to glass by 0.6 to 1.2 V, depending on the layer, so only the mean of many is a prediction. A state's shares are as the DFT code divides it among the atoms, and another division would give other shares.", "zero_of_the_shifts": "The blank only adds HfO₂ to HfO₂, which should shift nothing, yet its vacuum step lies 0.26 ± 0.05 V from that of the stack with no layer, for an unknown cause. So the zero of these shifts is unsure by about that much, and those from the blank were mostly more negative than the measured ones.", "threshold_shift_of_all_cells_V": {"mean": -0.779, "standard_error": 0.09, "cells": 127, "mean_from_the_stack_with_no_layer": -0.516}, "r2SCAN": {"vacuum_step_hafnia_less_silica_eV": -1.578, "slab_gap_eV": 4.244, "highest_filled_state_shares": {"O": 0.94, "Si": 0.04, "Hf": 0.0, "Sr": 0.02, "B": 0.0}, "lowest_empty_state_shares": {"O": 0.39, "Si": 0.0, "Hf": 0.61, "Sr": 0.0, "B": 0.0}, "threshold_shift_V": 0.476, "largest_force_left_eV_per_angstrom": 0.078, "dopants": {"B": {"effective_coordination_number": 3.4, "oxygen_bond_angstrom": 1.426, "share_of_its_oxygens_on_Si": 0.08, "share_of_its_oxygens_on_Hf": 0.75}, "Sr": {"effective_coordination_number": 5.31, "oxygen_bond_angstrom": 2.518, "share_of_its_oxygens_on_Si": 0.42, "share_of_its_oxygens_on_Hf": 0.53}}, "Si_O_Si_bridges": 45, "oxygens_on_one_Si": 6, "O_O_bonds": 0}, "structure_from_the_learned_potentials": {"cell_angstrom": [10.5, 10.5, 29.0], "elements": "O Si O Si O O Si Si O Si O Si O O O O Si O O O O Si Si O O O Si O O O O O Si O O O O Si O O O O Si O O Si Si Si O O O Si O O Si O O O O O O Si Si O O O O O Si Si Si Si O O O O O Hf O Hf O Hf O O O O Hf O O O Hf O O O Hf Hf O O O O O Hf O O O Hf O O O O O Hf Hf Hf Hf Hf Hf O O Hf O O O O Hf Hf O Hf O O Hf O Hf O O O O Hf Hf Hf O O O O Sr O O O O Sr O O Sr O O Sr B B B O O B", "tags": "110001111000001110101000011001101010100010010100000011001001111111111100121211121111221212211211111221221222122112122122212212122222111122121211111111111111111111", "positions_angstrom": [[2.291, 0.172, 13.195], [7.098, 3.566, 10.972], [5.775, 4.204, 5.62], [0.482, 7.724, 6.263], [7.397, 4.171, 7.63], [3.136, 3.819, 9.997], [5.461, 10.392, 10.892], [4.54, 7.793, 11.88], [6.014, 3.704, 12.156], [7.151, 4.893, 6.183], [1.87, 5.605, 8.499], [2.647, 4.184, 8.509], [4.549, 8.046, 6.521], [10.038, 4.964, 7.495], [6.784, 2.645, 9.679], [7.266, 5.07, 10.33], [6.473, 6.435, 9.885], [0.224, 9.252, 5.719], [7.59, 7.635, 9.771], [6.677, 8.81, 7.634], [5.365, 1.274, 11.702], [1.114, 0.074, 6.172], [10.056, 5.0, 5.864], [2.691, 8.866, 8.424], [0.391, 0.531, 7.54], [1.671, 4.688, 11.938], [2.57, 3.392, 11.426], [0.072, 7.45, 7.839], [1.223, 1.496, 5.39], [10.408, 5.97, 10.089], [10.385, 1.085, 12.238], [8.544, 4.627, 5.359], [2.853, 9.296, 9.981], [0.797, 4.043, 5.383], [1.958, 1.954, 11.186], [3.434, 2.932, 5.675], [6.796, 10.161, 9.968], [5.918, 7.465, 7.152], [4.088, 4.281, 7.774], [10.306, 6.548, 5.381], [3.233, 8.028, 10.949], [8.363, 1.619, 7.725], [0.286, 5.98, 8.519], [10.299, 3.558, 10.843], [2.669, 10.062, 6.225], [4.676, 7.122, 14.96], [9.507, 0.617, 8.347], [7.537, 9.067, 8.98], [5.611, 6.534, 8.445], [2.092, 7.518, 6.211], [8.942, 9.605, 8.452], [4.738, 3.371, 6.577], [8.228, 2.627, 11.728], [9.702, 1.248, 9.81], [7.131, 2.637, 8.114], [1.788, 3.089, 7.637], [9.843, 5.684, 12.7], [5.706, 2.26, 7.348], [6.842, 6.506, 6.215], [6.241, 7.692, 14.988], [4.148, 10.289, 9.955], [9.672, 2.098, 11.169], [5.138, 2.479, 12.783], [4.122, 7.312, 13.379], [3.627, 3.208, 12.671], [5.459, 6.691, 11.128], [5.391, 9.181, 11.998], [1.558, 10.002, 10.658], [1.458, 0.578, 11.927], [0.071, 5.056, 11.448], [1.808, 2.898, 5.999], [3.081, 8.616, 6.859], [1.444, 9.873, 16.301], [2.033, 9.036, 23.637], [1.004, 5.855, 17.755], [5.533, 9.034, 23.633], [5.357, 7.976, 19.278], [0.215, 6.849, 19.454], [9.015, 8.009, 19.904], [3.784, 2.637, 23.199], [2.061, 2.795, 19.795], [3.699, 1.441, 19.434], [7.402, 0.308, 18.005], [4.572, 5.588, 15.296], [3.786, 4.106, 21.808], [7.285, 4.105, 21.817], [5.44, 4.167, 18.343], [2.042, 6.593, 23.581], [2.308, 7.913, 18.827], [0.283, 4.109, 21.82], [7.283, 2.632, 23.203], [10.436, 8.159, 17.821], [5.583, 0.198, 19.932], [9.033, 6.592, 23.588], [3.775, 6.8, 19.571], [0.315, 1.623, 19.55], [0.928, 6.601, 15.54], [9.492, 5.48, 16.535], [1.98, 5.525, 20.005], [2.037, 3.785, 23.629], [7.287, 1.38, 21.617], [5.68, 9.637, 18.102], [3.792, 6.634, 21.623], [0.276, 1.383, 21.622], [3.816, 5.489, 18.076], [5.536, 5.224, 22.105], [0.281, 9.355, 21.823], [7.286, 6.633, 21.626], [7.001, 2.92, 17.689], [3.782, 9.354, 21.816], [9.031, 3.784, 23.637], [8.738, 4.06, 17.866], [2.169, 4.182, 18.348], [3.785, 7.886, 23.21], [1.798, 7.963, 16.849], [0.283, 7.888, 23.216], [9.033, 5.225, 22.113], [1.962, 0.33, 19.958], [5.534, 1.341, 23.569], [7.283, 7.885, 23.213], [3.782, 1.38, 21.617], [9.094, 0.237, 20.005], [7.285, 9.352, 21.818], [5.535, 6.59, 23.582], [8.995, 9.42, 18.437], [0.282, 2.637, 23.207], [5.484, 2.749, 19.765], [5.534, 10.468, 22.1], [0.285, 6.635, 21.631], [9.031, 9.036, 23.641], [2.032, 10.472, 22.106], [5.531, 3.782, 23.63], [7.28, 6.831, 19.406], [10.423, 0.447, 17.81], [8.925, 2.756, 19.529], [9.173, 5.501, 19.617], [2.031, 1.345, 23.574], [9.032, 10.472, 22.106], [7.232, 1.667, 19.512], [2.036, 5.225, 22.107], [3.755, 2.962, 17.879], [9.029, 1.342, 23.58], [0.357, 3.17, 18.034], [5.562, 5.483, 19.992], [3.571, 0.334, 15.177], [5.856, 9.816, 16.01], [1.074, 1.721, 16.159], [4.007, 0.193, 17.863], [5.418, 1.962, 14.259], [8.932, 6.891, 14.594], [3.618, 8.027, 15.879], [1.051, 4.162, 16.062], [2.532, 5.024, 14.24], [7.401, 8.256, 17.944], [8.038, 9.261, 15.186], [7.502, 1.347, 15.521], [6.754, 8.945, 15.396], [0.804, 0.502, 16.728], [0.284, 2.92, 16.508], [9.386, 2.842, 16.264], [7.112, 5.409, 17.979], [0.399, 5.526, 16.424]]}, "structure_after_r2SCAN": {"cell_angstrom": [10.5, 10.5, 29.0], "elements": "O Si O Si O O Si Si O Si O Si O O O O Si O O O O Si Si O O O Si O O O O O Si O O O O Si O O O O Si O O Si Si Si O O O Si O O Si O O O O O O Si Si O O O O O Si Si Si Si O O O O O Hf O Hf O Hf O O O O Hf O O O Hf O O O Hf Hf O O O O O Hf O O O Hf O O O O O Hf Hf Hf Hf Hf Hf O O Hf O O O O Hf Hf O Hf O O Hf O Hf O O O O Hf Hf Hf O O O O Sr O O O O Sr O O Sr O O Sr B B B O O B", "tags": "110001111000001110101000011001101010100010010100000011001001111111111100121211121111221212211211111221221222122112122122212212122222111122121211111111111111111111", "positions_angstrom": [[2.315, 0.113, 13.025], [7.134, 3.593, 10.931], [5.775, 4.204, 5.62], [0.482, 7.724, 6.263], [7.397, 4.171, 7.63], [3.13, 3.82, 9.99], [5.439, 10.361, 10.905], [4.556, 7.74, 11.848], [5.954, 3.768, 12.007], [7.151, 4.893, 6.183], [1.87, 5.605, 8.499], [2.647, 4.184, 8.509], [4.549, 8.046, 6.521], [10.038, 4.964, 7.495], [6.816, 2.631, 9.678], [7.333, 5.079, 10.276], [6.509, 6.428, 9.85], [0.224, 9.252, 5.719], [7.617, 7.631, 9.757], [6.677, 8.81, 7.634], [5.401, 1.257, 11.7], [1.114, 0.074, 6.172], [10.056, 5.0, 5.864], [2.691, 8.866, 8.424], [0.391, 0.531, 7.54], [1.574, 4.609, 11.906], [2.486, 3.344, 11.36], [0.072, 7.45, 7.839], [1.223, 1.496, 5.39], [10.392, 5.975, 10.074], [10.374, 1.09, 12.224], [8.544, 4.627, 5.359], [2.826, 9.264, 9.982], [0.797, 4.043, 5.383], [1.901, 1.907, 11.058], [3.434, 2.932, 5.675], [6.765, 10.13, 9.975], [5.918, 7.465, 7.152], [4.088, 4.281, 7.774], [10.306, 6.548, 5.381], [3.234, 7.992, 10.942], [8.363, 1.619, 7.725], [0.286, 5.98, 8.519], [10.247, 3.52, 10.699], [2.669, 10.062, 6.225], [4.827, 7.085, 14.887], [9.507, 0.617, 8.347], [7.537, 9.067, 8.98], [5.611, 6.534, 8.445], [2.092, 7.518, 6.211], [8.942, 9.605, 8.452], [4.738, 3.371, 6.577], [8.218, 2.645, 11.753], [9.657, 1.188, 9.832], [7.131, 2.637, 8.114], [1.788, 3.089, 7.637], [9.657, 5.542, 12.573], [5.706, 2.26, 7.348], [6.842, 6.506, 6.215], [6.319, 7.769, 14.736], [4.101, 10.281, 10.009], [9.642, 2.086, 11.152], [5.116, 2.545, 12.659], [4.183, 7.125, 13.315], [3.568, 3.162, 12.578], [5.499, 6.674, 11.091], [5.374, 9.144, 12.008], [1.479, 9.934, 10.587], [1.415, 0.54, 11.825], [-0.006, 4.992, 11.379], [1.808, 2.898, 5.999], [3.081, 8.616, 6.859], [1.414, 10.044, 15.792], [1.915, 9.247, 23.043], [0.908, 6.051, 17.217], [5.415, 9.245, 23.039], [5.228, 8.19, 18.777], [0.102, 7.061, 18.889], [8.911, 8.214, 19.324], [3.666, 2.848, 22.605], [1.958, 2.984, 19.248], [3.596, 1.689, 18.843], [7.271, 0.512, 17.461], [4.908, 5.538, 15.306], [3.668, 4.317, 21.214], [7.167, 4.316, 21.223], [5.317, 4.453, 17.528], [1.924, 6.804, 22.987], [2.121, 8.106, 18.342], [0.165, 4.32, 21.226], [7.164, 2.843, 22.609], [10.304, 8.331, 17.207], [5.465, 0.441, 19.37], [8.914, 6.803, 22.994], [3.646, 7.0, 19.001], [0.196, 1.777, 18.967], [0.929, 6.758, 15.003], [9.452, 5.654, 15.974], [1.854, 5.72, 19.452], [1.919, 3.996, 23.035], [7.169, 1.591, 21.023], [5.558, 9.817, 17.598], [3.673, 6.845, 21.029], [0.158, 1.594, 21.028], [3.623, 5.678, 17.542], [5.418, 5.434, 21.511], [0.163, 9.566, 21.229], [7.168, 6.844, 21.032], [6.927, 3.138, 17.043], [3.664, 9.565, 21.222], [8.913, 3.995, 23.043], [8.649, 4.249, 17.279], [2.037, 4.358, 17.807], [3.666, 8.097, 22.616], [1.701, 8.134, 16.346], [0.165, 8.099, 22.622], [8.915, 5.436, 21.519], [1.835, 0.521, 19.36], [5.416, 1.552, 22.975], [7.165, 8.096, 22.619], [3.664, 1.59, 21.023], [9.02, 0.422, 19.412], [7.167, 9.563, 21.224], [5.417, 6.801, 22.988], [8.873, 9.603, 17.841], [0.164, 2.848, 22.613], [5.336, 3.001, 19.031], [5.416, 10.679, 21.506], [0.167, 6.846, 21.037], [8.913, 9.247, 23.047], [1.914, 10.683, 21.512], [5.413, 3.993, 23.036], [7.164, 7.006, 18.841], [10.29, 0.615, 17.188], [8.792, 2.956, 18.945], [9.057, 5.696, 19.054], [1.913, 1.556, 22.98], [8.914, 10.683, 21.512], [7.073, 1.926, 18.906], [1.918, 5.436, 21.513], [3.582, 3.149, 17.201], [8.911, 1.552, 22.986], [0.248, 3.314, 17.487], [5.446, 5.681, 19.352], [3.536, 0.716, 14.926], [5.753, 9.95, 15.512], [1.028, 1.891, 15.617], [3.882, 0.37, 17.344], [5.398, 2.188, 14.166], [8.881, 7.109, 14.155], [3.705, 7.932, 15.754], [1.016, 4.333, 15.572], [2.719, 5.118, 14.049], [7.253, 8.453, 17.416], [8.009, 9.461, 14.837], [7.546, 1.492, 15.068], [6.731, 9.097, 15.03], [0.732, 0.666, 16.167], [0.222, 3.091, 15.964], [9.345, 3.038, 15.672], [7.045, 5.631, 17.38], [0.353, 5.709, 15.878]]}, "run_times": ["melt and quench of 2 cells with the learned potential PET-MAD, 64 runs (162 atoms): 2,868 to 6,389 s each on 4 vCPUs (AMD EPYC).", "r²SCAN relaxation, 128 runs (162 atoms): 114 to 1,656 s each on 16 vCPUs (AMD EPYC, Intel Xeon).", "HSE06 single point, 4 runs (162 atoms): 556 to 766 s each on 16 vCPUs (AMD EPYC, Intel Xeon)."]}